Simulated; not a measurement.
{"formula": "ZrTa2Ru2", "space_group": "Cmcm", "property": "Mössbauer parameters", "of": {"nucleus": "99Ru"}, "method": {"name": "r²SCAN", "program": "dft", "known_error": "In our tests its isomer shifts missed 11 measured ones by 0.06 mm/s on average, of a range of 1.9."}, "notes": ["The parameters are for atoms at rest. Velocities are for the γ ray of 89.4 keV. The coupling is eQVzz, for the excited level's tabulated quadrupole moment Q of +231 mb (Stone, IAEA, INDC(NDS)-0833, 2021). A site's number counts its element's sites in the structure's order.", "The isomer shift is against Ru metal, from the density at the nucleus by a straight line that is fitted to the measured shifts of 11 sites. Four of those are complex ions, which we calculated in salts of our own choice. We haven't compared this nucleus's calculated couplings with measured ones.", "Spin–orbit coupling is left out, which can move the gradients at and beside Ta. In our tests it moved some heavy elements' by next to nothing, and Bi's in Bi₂Se₃ by over half."], "structure": {"cell": {"a": 3.235, "b": 23.003, "c": 4.519}, "sites": [["Zr", "4c", 0, 0.1454, 0.25], ["Ta", "4c", 0, 0.7542, 0.25], ["Ta", "4c", 0, 0.9533, 0.25], ["Ru", "4c", 0, 0.3543, 0.25], ["Ru", "4c", 0, 0.5462, 0.25]], "relaxed_in": "r²SCAN", "starting_structure": "a calculated one from the Alexandria database"}, "values": {"sites": {"Ru1": {"isomer_shift_mm_per_s": -0.03, "quadrupole_coupling_mm_per_s": -0.29, "Vzz_1e21_V_per_m2": -3.71, "asymmetry": 0.25, "Vzz_axis": "along b"}, "Ru2": {"isomer_shift_mm_per_s": -0.01, "quadrupole_coupling_mm_per_s": -0.21, "Vzz_1e21_V_per_m2": -2.75, "asymmetry": 0.06, "Vzz_axis": "along c"}}, "mean_isomer_shift_mm_per_s": -0.02}, "ground_state": {"method": "r²SCAN", "program": "dft", "energy_above_hull_meV_per_atom": 92, "magnetic_order": "none"}, "notes_on_the_results": {"notes": ["By Löwdin's projections, Ru1's d orbitals hold 7.36 electrons, and dxy + dx²−y² − (dxz + dyz)/2 − dz² is +0.06, with z along the axis of Vzz; Ru2's d orbitals hold 7.36 electrons, and dxy + dx²−y² − (dxz + dyz)/2 − dz² is +0.04, with z along the axis of Vzz. These counts move charge from anions to cations, so they compare only between sites with like neighbours, and to about 0.03 electron. A positive imbalance makes Vzz more positive, but uneven p orbitals, which aren't counted, often outweigh it."]}, "run_times": {"this_property": ["r²SCAN single point with electric field gradients, 2 runs (10 atoms): 25 s (1,120 k-points) and 41 s (2,250 k-points) on 16 vCPUs (Intel Xeon).", "r²SCAN single point (10 atoms, 540 k-points): 47 s on 4 vCPUs (Intel Xeon).", "Together these used 21 vCPU-minutes."]}}